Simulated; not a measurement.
{"step": "SiHBr* → SiBr* + H*", "face": "TaSi₂(10-12)", "about": "Part of a network of reactions for the thermal atomic layer deposition of TaSi2 on itself. The slab was cut from the crystal at rev-vdW-DF2's lattice (a = 4.800, c = 6.586 Å), and is 7.6 Å thick, with its lowest 52% of atoms held and Si outermost. In rev-vdW-DF2 it had the lowest surface energy of 24 endings of 6 low-index faces that aren't polar, each in its smallest cell, at chemical potentials midway between those of the film's equilibria with its two neighbouring solids. In rev-vdW-DF2's tests of this slab with Cl, CO and an adatom, a finer k-mesh than the energies' moved an energy of adsorption by up to 0.009 eV (0.6%), a wider cell (where the site was the same) by 0.01 eV (0.7%), and more held layers by 0.06 eV (3.8%), where the percentages are of those energies' mean size.", "method": "Plane-wave PAW DFT in our DFT code. rev-vdW-DF2 made the structures and vibrations, from starts that learned potentials proposed, and r²SCAN+rVV10, optB88-vdW and RPBE are single points on those structures. optB88-vdW is close kin to rev-vdW-DF2, so their agreement shows little, and RPBE has no dispersion, so it binds large fragments too weakly. A star marks what is adsorbed. Each fragment is alone in its cell on a clean face, where a film that grows is crowded and rough. Energies are electronic, with no zero-point energy unless they say so. The slab is Ta27Si60, with its lowest 45 atoms held, in a cell of 1.53 nm² by 25 Å, with a dipole correction. Its k-mesh is 2×2 shifted for structures and 3×3 shifted for energies, which are extrapolated from a Gaussian smearing of 0.2 eV. Each energy had a search for lower electronic states. rev-vdW-DF2's also tested for a magnet, and the other methods have spin only where it found one. Wavenumbers are with the slab held still, so by the reduced mass the stretch of a bond to one of its atoms is too low, by up to about half where that atom is much the lighter. Reactants and products are each at their lowest found, and apart, from runs that aren't among those timed here. Atoms count as bonded within 1.22 times the sum of their covalent radii plus 0.1 Å, and hollows of different stacking aren't told apart.", "search": "The learned potential PET-MAD began 18 scans and 40 guesses with the bonds half made, and refined the lowest, which it also tried at 24 other places. Another learned potential climbed from 32 copies of the lowest tops. DFT tried 2 of the lowest paths, and a lower one may exist. Moves between sites and conformers are taken to be faster than the step. One calculator jumped between all these structures, which is the likely cause of any warning on its trajectory's energy.", "known_errors": ["Against 15 barriers of small molecules on Ru, Rh, Ir and NiAl, derived from measurements (three are those of functionals that match molecular beams, one of them RPBE), the mean absolute error was 0.41 eV (46% of the mean size) in rev-vdW-DF2, 0.50 (55%) in r²SCAN+rVV10, 0.35 (39%) in optB88-vdW and 0.16 (18%) in RPBE. On average rev-vdW-DF2 put the 7 from the gas 0.56 eV (77%) too low, the 5 splittings on the surface 0.29 eV (31%) too low and the 3 recombinations 0.28 eV (22%) too high. In rev-vdW-DF2, 29 differences between them of over 0.2 eV (0.87 on average) were 58% off, and 86% had the right sign. So rev-vdW-DF2 missed our pass mark (0.2 eV and 25%, with differences under 50% off and 85% right in sign). RPBE met it. Trends between faces are barely tested. No measured case had a halogen, a precursor or a large ligand, or was on Mo or a silicide.", "A random 162 steps were searched again on PET-MAD alone, about three times as hard and from another seed. In rev-vdW-DF2 its top was over 0.1 eV lower (about 14% of a typical barrier) in 24, and that much higher in 11. Only 10 of the lower ones were converged saddles that lead to the products, and those were at most 0.5 eV lower.", "As a test of the program alone, VASP made r²SCAN+rVV10 single points on the same structures for 1099 steps of smaller fragments without spin. Its barriers differed from our DFT code's by a mean 0.004 eV (0.6% of their mean size), and by at most 0.03."], "outcome": "The top is a saddle that was converged on DFT's forces, with a negative curvature along its mode. DFT relaxations from its two sides gave the structures before and after it. Those could stop at 0.05 eV/Å, so either may be a shelf and no true minimum.", "top_above_the_reactants_eV": {"rev-vdW-DF2": 0.1, "r²SCAN+rVV10": 0.08, "optB88-vdW": 0.21, "RPBE": 0.05, "range": "0.16 eV, 145% of their mean size (0.13 eV without RPBE)"}, "reaction_energy_eV": {"rev-vdW-DF2": -0.2, "r²SCAN+rVV10": -0.3, "optB88-vdW": -0.11, "RPBE": -0.23, "range": "0.19 eV, 90% of their mean size (0.19 eV without RPBE)", "signs": "agree"}, "rates": {"about": "By transition-state theory, at kT/h over the highest in free energy of the top and the two sides, with no tunnelling, diffusion or count of equivalent paths. Where two fragments meet, a constant is per site, and is to be multiplied by both coverages. The adsorbate's atoms vibrate harmonically on a rigid slab, with imaginary modes and those under 50 cm⁻¹ raised to that, which understates the entropy of what is loosely bound.", "°C": [200, 300, 400], "forward": {"rev-vdW-DF2_zero_point_change_to_the_top_eV": -0.06, "rev-vdW-DF2_prefactor_over_the_top_at_300_°C_per_s": "9.3e+12", "log10_rate_constant_per_s": {"rev-vdW-DF2": [12.5, 12.6, 12.7], "r²SCAN+rVV10": [12.7, 12.8, 12.9], "optB88-vdW": [11.4, 11.7, 11.9], "RPBE": [13.0, 13.0, 13.1], "range": [1.6, 1.3, 1.2], "range_without_RPBE": [1.3, 1.1, 1.0]}}, "backward": {"rev-vdW-DF2_zero_point_change_to_the_top_eV": -0.04, "rev-vdW-DF2_prefactor_over_the_top_at_300_°C_per_s": "9.9e+12", "log10_rate_constant_per_s": {"rev-vdW-DF2": [10.2, 10.7, 11.1], "r²SCAN+rVV10": [9.4, 10.1, 10.5], "optB88-vdW": [10.1, 10.6, 11.0], "RPBE": [10.4, 10.9, 11.2], "range": [1.0, 0.8, 0.7], "range_without_RPBE": [0.8, 0.6, 0.6]}}}, "in_rev-vdW-DF2": {"apart": {"SiHBr*": "Si to 1 Si and 2 Ta; H to 1 Ta", "H*": "H to 1 Si and 1 Ta", "SiBr*": "Si to 2 Si and 2 Ta"}, "along_the_path": {"before": {"eV_against_the_top_on_the_structures_mesh": -0.01, "parting_Si1–H2_Å": 1.79, "bonded": "Si to 2 Si and 2 Ta; H to 1 Ta"}, "top": {"eV_against_the_top_on_the_structures_mesh": 0.0, "parting_Si1–H2_Å": 1.98, "bonded": "Si to 2 Si and 2 Ta; H to 1 Ta"}, "after": {"eV_against_the_top_on_the_structures_mesh": -0.17, "parting_Si1–H2_Å": 2.7, "bonded": "Si to 2 Si and 2 Ta; H to 1 Si and 1 Ta"}}, "at_the_top": {"bonds_to_the_slab_Å": {"Si1–Si(s)": [2.47, 2.52], "Si1–Ta(s)": [2.58, 2.65], "H2–Ta(s)": [1.87]}, "own_bonds_Å": {"Si1–Br3": 2.24}, "bader_charge_e": -0.52, "bader_charges_e": {"Si1": 0.53, "H2": -0.41, "Br3": -0.63}, "work_function_eV": {"clean": 4.94, "with_it": 5.01}, "d_band_centre_of_the_bonded_atoms_when_clean_eV": 0.59, "largest_move_of_a_slab_atom_Å": 0.12, "wavenumbers_cm-1": "346i 41 50 134 175 264 453 665 1501", "structure_Å": "Si1 0.00 0.00 0.42; H2 0.66 -1.86 0.57; Br3 -0.46 0.02 2.62; Ta(s) -1.72 -0.40 -1.56; Ta(s) 1.28 -1.57 -1.17; Si(s) -0.85 2.12 -0.64; Si(s) 2.13 0.97 -0.38"}}, "notes_on_the_results": {"doubts": ["SiHBr* moves an atom of the slab by 1.15 Å, so it doesn't simply lie on the face as that was cut."]}, "run_times": ["a search for a fragment's poses with the learned potential PET-MAD (90 atoms): 241 s on 16 vCPUs (AMD EPYC).", "a search for a step's saddles with the learned potential PET-MAD (90 atoms): 641 s on 16 vCPUs (Intel Xeon).", "rev-vdW-DF2 search for a saddle and its ends in our DFT code, with the learned potential PET-MAD choosing the steps (90 atoms): 729 s on 16 vCPUs (AMD EPYC).", "rev-vdW-DF2 relaxation of a slab in our DFT code (87 atoms): 36 s on 16 vCPUs (AMD EPYC).", "rev-vdW-DF2 single point on a slab in our DFT code, with a search for lower electronic states, 3 runs (87 to 90 atoms): 24 to 408 s each on 16 vCPUs (AMD EPYC).", "r²SCAN+rVV10 single point on a slab in our DFT code, with a search for lower electronic states, 2 runs (87 to 90 atoms): 135 to 151 s each on 16 vCPUs (AMD EPYC).", "optB88-vdW single point on a slab in our DFT code, with a search for lower electronic states, 2 runs (87 to 90 atoms): 43 to 82 s each on 16 vCPUs (AMD EPYC).", "RPBE single point on a slab in our DFT code, with a search for lower electronic states, 2 runs (87 to 90 atoms): 48 to 150 s each on 16 vCPUs (AMD EPYC, Intel Xeon).", "searches for saddles and their ends with a learned potential, and not DFT (90 atoms): 15 s on one shared H100.", "rev-vdW-DF2 force constants of an adsorbate by finite differences in our DFT code (90 atoms): 455 s on 16 vCPUs (AMD EPYC)."]}